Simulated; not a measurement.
{"formula": "BaAu2SnS4", "space_group": "C222_1", "property": "lattice thermal conductivity", "of": {"temperature_K": 300}, "method": {"name": "the phonons' Boltzmann equation with three-phonon, four-phonon and isotope scattering, and wave-like tunnelling between branches, on forces from r²SCAN+rVV10", "program": "The DFT code, phono3py 4.13 and FourPhonon 1.3, with our own scripts for the force constants", "known_error": "In our test of r²SCAN near 300 K on 44 crystals that are bonded in three dimensions, it lay typically 13% above single crystals' measured values and 50% above polycrystals', and one in ten was off by a factor of 2."}, "notes": ["The crystal is taken as perfectly ordered, and any mixing of its elements on one kind of site, as in a solid solution, would usually lower the conductivity, and greatly if their masses differ widely.", "The conductivity is a mean over directions, for the perfect lattice as it is at 0 K, whether or not that survives to this temperature.", "The force constants were fitted to the forces in 86 randomly displaced supercells, with Born charges found by perturbation theory with r²SCAN.", "The strongest bonds set the cubic forces' share, which says little of a loosely held atom.", "The carriers' medians are weighted by the heat that each mode carries, and that of the free path needn't be the product of the other two. These medians follow whichever modes still carry the heat, so more scattering can raise them.", "The carriers' speed along a direction is only its part that way, and the figures that name no direction are of the mean.", "Branches are counted from the lowest at each wavevector.", "The phonons' mesh has 450 wavevectors, and a listed mode's share of the heat is that of all its equivalent wavevectors together. The modes nearest Γ also stand for the longer waves that the mesh misses, so their shares, and those of the lowest frequencies, depend on the mesh.", "Tunnelling between branches is in the conductivity, and is left out of the shares of the heat and of the medians.", "Wavevectors q are in the reciprocal axes of the conventional cell.", "The values leave out spin–orbit coupling."], "caution": "The crystal's structure or ground state is in some doubt; see the notes after the results.", "values": {"conductivity_W_per_m_K": 1.2, "conductivity_by_axis_W_per_m_K": {"a": 1.9, "b": 0.83, "c": 0.91}, "isotopically_pure_conductivity_W_per_m_K": 1.2, "conductivity_in_100_nm_grains_W_per_m_K": 0.87, "conductivity_by_axis_within_one_100_nm_grain_W_per_m_K": {"a": 1.4, "b": 0.56, "c": 0.67}, "frequency_below_which_heat_is_carried_in_100_nm_grains_cm-1": {"50%": 34, "90%": 71}, "percent_of_heat_by_the_lowest_three_branches_in_100_nm_grains": 53, "lattice_thermal_diffusivity_mm2_per_s": 0.8, "isochoric_heat_capacity_MJ_per_m3_K": 1.52, "heat_carriers": {"median_free_path_nm": 26, "median_speed_km_per_s": 1.4, "median_lifetime_ps": 15, "percent_of_heat_capacity_that_carries_half_the_heat": 0.73}, "heat_carriers_along_the_best_direction": {"median_speed_km_per_s": 1.1, "median_lifetime_ps": 14, "percent_of_heat_capacity_that_carries_half_the_heat": 0.6}, "heat_carriers_along_the_worst_direction": {"median_speed_km_per_s": 0.97, "median_lifetime_ps": 23, "percent_of_heat_capacity_that_carries_half_the_heat": 0.22}, "frequency_below_which_heat_is_carried_cm-1": {"50%": 26, "90%": 63}, "percent_of_heat_by_frequency_cm-1": {"0 to 10": 7, "10 to 20": 24, "20 to 30": 25, "30 to 40": 15, "40 to 50": 10, "50 to 60": 5, "60 to 70": 5, "70 to 80": 2, "80 to 90": 1, "over 90": 5}, "percent_of_heat_by_branch": {"1": 19, "2": 22, "3": 23, "4": 7, "5": 6, "6": 3, "7 to 48": 19}, "modes_that_carry_the_most_heat": [{"branch": 3, "at": "q = (1/9, 0, 0)", "equivalent_wavevectors": 2, "frequency_cm-1": 21, "speed_km_per_s": 3.6, "lifetime_ps": 68, "percent_of_heat": 6.1}, {"branch": 3, "at": "q = (0, 1/5, 0)", "equivalent_wavevectors": 2, "frequency_cm-1": 16, "speed_km_per_s": 2.5, "lifetime_ps": 58, "percent_of_heat": 2.7}, {"branch": 2, "at": "q = (0, 1/5, 0)", "equivalent_wavevectors": 2, "frequency_cm-1": 10, "speed_km_per_s": 1.6, "lifetime_ps": 140, "percent_of_heat": 2.6}, {"branch": 3, "at": "q = (1/9, 1/5, 0)", "equivalent_wavevectors": 4, "frequency_cm-1": 26, "speed_km_per_s": 3.1, "lifetime_ps": 19, "percent_of_heat": 2.4}, {"branch": 3, "at": "q = (1/9, 0, 1/5)", "equivalent_wavevectors": 4, "frequency_cm-1": 27, "speed_km_per_s": 3.1, "lifetime_ps": 17, "percent_of_heat": 2.1}, {"branch": 1, "at": "q = (1/9, 1/5, 0)", "equivalent_wavevectors": 4, "frequency_cm-1": 12, "speed_km_per_s": 1.5, "lifetime_ps": 65, "percent_of_heat": 1.8}, {"branch": 2, "at": "q = (1/9, 0, 1/5)", "equivalent_wavevectors": 4, "frequency_cm-1": 13, "speed_km_per_s": 1.6, "lifetime_ps": 58, "percent_of_heat": 1.8}, {"branch": 3, "at": "q = (0, 0, 1/5)", "equivalent_wavevectors": 2, "frequency_cm-1": 16, "speed_km_per_s": 2.4, "lifetime_ps": 38, "percent_of_heat": 1.8}], "heat_capacity_weighted_anharmonic_linewidth_percent_of_frequency": 2.4, "cubic_forces_at_classical_thermal_displacements_percent_of_harmonic": 20, "four_phonon_percent_of_heat_carrying_phonons_scattering": 13, "tunnelling_percent_of_conductivity": 8}, "structure": {"cell": {"a": 6.709, "b": 10.991, "c": 10.955}, "sites": [["Ba", "4b", 0, 0.2201, 0.25], ["Au", "8c", 0.003, 0.0932, 0.5971], ["Sn", "4a", 0.499, 0, 0], ["S", "8c", 0.2152, 0.3222, 0.0055], ["S", "8c", 0.2137, 0.4885, 0.3202]], "relaxed_in": "r²SCAN+rVV10", "starting_structure": "a calculated one from the Open Quantum Materials Database"}, "ground_state": {"method": "r²SCAN+rVV10", "program": "dft", "energy_above_hull_meV_per_atom": 0, "magnetic_order": "none"}, "notes_on_the_results": {"notes": ["The conductivity would be 16% higher without four-phonon scattering, and unchanged in the relaxation-time approximation.", "Our own correction for the longest sound waves, which phono3py's mesh samples poorly, gives 14% of the conductivity.", "The grains' walls are taken to scatter every phonon. The conductivity in grains includes 0.10 W/(m K) of tunnelling, which was calculated again with the walls' scattering added to the modes' widths. The values by axis within one grain include tunnelling.", "Tunnelling isn't calculated again for the mean values without four-phonon scattering and with one isotope of each element, but is held at 0.09 W/(m K).", "By the fitted force constants, the lowest optical mode at Γ is 31 cm⁻¹, moving the atoms mostly along b, with 73% of its kinetic energy on Au and 14% on S; and the lowest mode of the waves that double the cell, at q = (0, 0, 1/2), is 21 cm⁻¹, moving the atoms mostly along b, with 58% of its kinetic energy on Au, 15% on S, 14% on Ba and 13% on Sn. Under 40 cm⁻¹ the fit can be off by tens of cm⁻¹, and can hide a weak instability. A mode can be low because its atoms are heavy, so these shares needn't show which atom is held most loosely.", "A separate calculation of its harmonic spectrum, by frozen waves, found no imaginary mode at its own wavevectors.", "The remaining notes are on the crystal's structure and ground state.", "At its size, the gap in r²SCAN+rVV10 is typically 20 to 40% too narrow, by our tests, and can be under half the real one."]}, "run_times": {"this_property": ["Drawing of randomly displaced supercells: 1 s on 4 vCPUs (Intel Xeon).", "r²SCAN+rVV10 single point, 90 runs: from 11 s (48 atoms, 6 k-points) to 38 s (48 atoms, 24 k-points) on 16 vCPUs (AMD EPYC), summing to 30 min.", "r²SCAN DFPT permittivity and Born charges with their ground state (16 atoms, 75 k-points, further k-points of its own for the field's response): 72 s on 16 vCPUs (AMD EPYC).", "phono3py and FourPhonon, phonon Boltzmann transport with three-phonon scattering and randomly sampled four-phonon processes, after a fit of force constants to given forces (16 atoms, 450 three-phonon q-points): 3.7 min on 16 vCPUs (Intel Xeon).", "Together these used 9.4 vCPU-hours."]}}